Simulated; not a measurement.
{"formula": "Ag5In2", "space_group": "Cccm", "property": "orbital make-up of the electronic states", "method": {"name": "r²SCAN, with Löwdin's projections of the states", "program": "our DFT code", "known_error": "In our tests on 61 crystals, our DFT code and VASP agreed within 0.05 eV on a centre and 1 point on a share nine times in ten, but another choice of orbitals often changes a share by 10 to 60% of itself, and typically moves a centre by 0.1 eV, or by 0.3 for an early metal's d and 0.7 for a metal's p."}, "notes": ["Our DFT code projects the states on free atoms' orbitals, made orthogonal by Löwdin's method, and our own script averages over energy, so counts and shares are approximate.", "A shell's centre is the mean energy of the middle 80% of its filled states, over all its element's atoms, and its marks are the means around their 10% and 90% points. Its count includes its share of the bonds, so a formally empty shell has one too.", "Energies are from the Fermi level, and states are counted down to −12 eV, or −17 for In 5s and In 5p. A shell may have gaps between its marks, so its centre is a mean and needn't be a level. Weight in a distant band can pull a mark far out, and the centre too.", "Densities of states are of both spins, and are converged to about 5%, except beside narrow peaks and in dips. Those at the Fermi level are averaged over about 0.1 eV, so beside a steep edge they take in its tail.", "The rest of the states lies in shells that aren't named, such as most elements' outer s, or in no orbital, as between the atoms. Most metals' empty p shells aren't projected on, so their neighbours' counts and shares take in part of that weight.", "These states are calculated without spin–orbit coupling, which would split In 5p."], "structure": {"cell": {"a": 7.03, "b": 12.709, "c": 6.004}, "sites": [["Ag", "4a", 0, 0, 0.25], ["Ag", "8h", 0, 0.228, 0.25], ["Ag", "8l", 0.2136, 0.3801, 0], ["In", "8l", 0.1957, 0.6059, 0]], "relaxed_in": "r²SCAN", "starting_structure": "a calculated one from the Alexandria database"}, "values": {"filled_shells": {"Ag 4d": {"electrons_per_atom": 9.8, "centre_eV": -5.05, "lower_mark_eV": -6.2, "upper_mark_eV": -3.9}, "In 5s": {"electrons_per_atom": 1.4, "centre_eV": -5.55, "lower_mark_eV": -8.1, "upper_mark_eV": -1.2}, "In 5p": {"electrons_per_atom": 2.4, "centre_eV": -3.05, "lower_mark_eV": -6.5, "upper_mark_eV": -0.4}}, "states_at_the_fermi_level_per_eV_per_atom": 0.31, "mean_states_per_eV_per_atom_in_ranges_from_the_fermi_level": {"−1.5 to 0 eV": 0.31, "−0.3 to 0 eV": 0.33, "0 to 0.3 eV": 0.28, "0 to 1.5 eV": 0.26}, "shares_at_the_fermi_level_percent": {"In 5p": 51, "Ag 4d": 11, "In 5s": 10, "the rest": 28}, "states_at_the_fermi_level_per_eV_per_atom_of_its_element": {"Ag 4d": 0.049, "In 5s": 0.11, "In 5p": 0.55}}, "ground_state": {"method": "r²SCAN", "program": "our DFT code", "energy_above_hull_meV_per_atom": 22, "magnetic_order": "none"}, "notes_on_the_results": {"notes": ["Within 1.5 eV of the Fermi level the density of states, per eV and atom and averaged over about 0.1 eV, is highest (0.35) at −0.60 eV. Within 1.5 eV of the Fermi level it is lowest (0.24) at +1.20 eV.", "The remaining notes are on the crystal's structure and ground state.", "The crystal's relaxation began in space group C2/c with 14 atoms in the primitive cell, and ended within 0.03 Å of the higher symmetry of space group Cccm."]}, "run_times": {"this_property": ["Our DFT code, r²SCAN single point with density of states (14 atoms, 6×6×6 k-mesh, 11×11×11 k-mesh for the density of states): 53 s on 16 vCPUs (AMD EPYC)."]}}